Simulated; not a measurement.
{"formula": "PbCdNiF6", "space_group": "P-31c", "property": "refractive index and optical absorption", "method": {"name": "r²SCAN+U by independent particles, moved to HSE06's gap, without excitons, local fields, phonons or spin–orbit coupling", "program": "dft", "known_error": "We have no test on magnets, and in our tests on 54 other crystals with direct gaps over 1.2 eV, it missed the refractive index measured below the gap by 3% on average."}, "notes": ["In a magnet one shift for all transitions is crude, and those within an ion's own shell, which colour many such crystals, are missing. If p, d or f levels of Pb form a band edge, spin–orbit coupling mixes them, which can brighten a weak or forbidden transition, though not one that parity forbids, and can shrink the spread between polarisations.", "Spin–orbit coupling, which is left out, narrows the band gap by an estimated 0.23 eV, and may move the onsets by as much.", "The onsets share the error of HSE06's gap. In our tests on 44 magnetic insulators of 3d metals, HSE06 missed the measured gap, mostly an edge of absorption, by 0.7 eV on average, and was usually too wide.", "The remaining notes are on the crystal's structure and ground state.", "In our tests on five chlorides and bromides, the gap in r²SCAN with a U was up to 1.5 eV too narrow. We have tested no fluoride, whose gap may be several eV too narrow.", "With spin–orbit coupling a gap in r²SCAN+U is usually too narrow, so it needn't be nearer the real one than the gap without.", "r²SCAN+U can choose the wrong magnetic order, or give one to a crystal that really has none."], "caution": "Some of these results are doubtful; see the notes after them.", "values": {"refractive_index_at_long_wavelengths": 1.63, "electronic_permittivity": 2.65, "refractive_index_at_589_nm": 1.65, "refractive_index_at_589_nm_by_polarisation": {"across c": 1.65, "along c": 1.64}, "birefringence_at_long_wavelengths": 0.01, "birefringence_at_589_nm": 0.01, "abbe_number": 41, "onset_of_direct_absorption_at_1_per_μm_eV": 5.68, "onset_above_band_gap_eV": 0.39, "onset_of_direct_absorption_at_10_per_μm_eV": 5.78, "direct_absorption_at_589_nm_per_μm": 0, "efficiency_of_an_ideal_solar_cell_0.5_μm_thick_by_direct_absorption_percent": 0.0}, "structure": {"cell": {"a": 5.589, "c": 10.257}, "sites": [["Pb", "2b", 0, 0, 0], ["Cd", "2c", "1/3", "2/3", 0.25], ["Ni", "2d", "2/3", "1/3", 0.25], ["F", "12i", 0.0293, 0.3731, 0.6405]], "relaxed_in": "r²SCAN+U (U = 2.4 eV on Ni)", "starting_structure": "a calculated one from the Alexandria database"}, "ground_state": {"method": "r²SCAN+U", "program": "dft", "energy_above_hull_meV_per_atom": 45, "magnetic_order": "antiferromagnetic"}, "notes_on_the_results": {"notes": ["Every transition is moved up by 0.97 eV, which makes the least direct gap 5.45 eV, as in HSE06. The band gap in HSE06 is 5.29 eV, and without phonons nothing is absorbed between the two.", "The transition across r²SCAN+U's least direct gap is forbidden or nearly so: its Kane energy 2|p|²/m is under 0.01 eV. The first transition at that point whose mean Kane energy is 1 eV or more lies 0.35 eV higher.", "Some polarisation reaches 1 per μm at 5.58 eV, and at 5.71 eV all of them do, a spread of 0.12 eV. By axis, it is first reached at 5.70 eV across c and 5.59 eV along c.", "Up to 12 eV, the mean ε₂, smoothed by 0.1 eV, has peaks of 1.8 at 6.5 eV and 3.5 at 8.4 eV.", "The order of its spins splits polarisations that the given structure makes alike, so the spread of the onsets is unsure, and the birefringence may owe something to that order.", "The remaining notes are on the crystal's structure and ground state.", "The ground state's band edges weren't searched for again with spin–orbit coupling, so its gap with that may be too wide."]}, "run_times": {"this_property": ["HSE06 single point with band energies (36 atoms, 12 k-points, bands at 9 k-points, spin-polarised): 2.1 min on 32 vCPUs (Intel Xeon).", "r²SCAN+U single point with independent-particle optics (36 atoms, 96 k-points, 323 bands, k·p interpolation between the k-points, spin-polarised): 4.1 min on 16 vCPUs (Intel Xeon).", "r²SCAN+U single point with independent-particle optics (36 atoms, 96 k-points, 1 k-point for the optics, 85 empty bands, spin-polarised): 3.6 min on 16 vCPUs (Intel Xeon).", "Together these used 3.2 vCPU-hours."]}}